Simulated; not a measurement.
{"formula": "VSe2", "space_group": "Cmce", "property": "a calculation that gave no result", "of": {"calculation": "a fit to the energies of spin orders", "settings": {"transition": "Néel"}}, "method": {"name": "a fit to the energies of spin orders, for the crystal as relaxed in r²SCAN+rVV10", "program": "The DFT code for the ground state"}, "notes": ["The remaining notes are on the crystal's structure and ground state.", "Without a U, the gap in r²SCAN+rVV10 of a compound with moments on an open d shell can be several times too narrow.", "r²SCAN+rVV10 can choose the wrong magnetic order, or give one to a crystal that really has none."], "caution": "The crystal's structure or ground state is in some doubt; see the notes after the results.", "structure": {"cell": {"a": 3.341, "b": 5.77, "c": 25.736}, "sites": [["V", "8f", 0, -0.0004, 0.124], ["Se", "8f", 0, 0.1668, 0.5626], ["Se", "8f", 0, 0.1668, 0.6855]], "relaxed_in": "r²SCAN+rVV10", "starting_structure": "a calculated one from the Alexandria database"}, "ground_state": {"method": "r²SCAN+rVV10", "program": "dft", "energy_above_hull_meV_per_atom": 8, "magnetic_order": "antiferromagnetic", "kind_of_order_is_decided_in_this_method": false}, "notes_on_the_results": {"notes": ["The calculation in r²SCAN+rVV10 gave no ordering temperature. The couplings were to be fitted to the energies of collinear orders. 13 runs were made, in cells of up to 24 atoms, of which 7 are left out, for moments that changed their sizes or directions. The k-meshes have 40 to 84 points. That leaves too few to fix the couplings, so there are no values. Spins that turn over or change size with their order don't follow a Heisenberg model.", "The remaining notes are on the crystal's structure and ground state.", "The magnetic order is undecided, since the lowest states are too close to rank with confidence.", "The gap depends on the order: in r²SCAN+rVV10 and on the same k-points, another state, with a net moment of 0.5 μB per formula unit, has a gap that is 0.09 eV narrower."]}, "run_times": {"this_calculation": ["r²SCAN+rVV10 single point, 3 runs (12 atoms, 84 k-points, spin-polarised): 23 to 34 s each on 4 vCPUs (AMD EPYC), summing to 90 s.", "r²SCAN+rVV10 single point, 17 runs (spin-polarised): from 9 s (12 atoms, 84 k-points) to 47 s (24 atoms, 40 k-points) on 16 vCPUs, summing to 6.5 min.", "Together these used 1.8 vCPU-hours."]}}